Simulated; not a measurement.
{"formula": "Sc2OBr3", "space_group": "C2/m", "property": "electric field gradients and quadrupole couplings", "method": {"name": "r²SCAN+rVV10", "program": "dft", "known_error": "In our tests on 74 crystals, 83 quadrupole couplings of various elements lay typically 10% from the measured ones, and within 25% four times in five, though small ones can be far off."}, "notes": ["The gradients are for atoms at rest. Vzz is the tensor's principal value of largest size. A coupling is the size of eQVzz/h, for the isotope's tabulated quadrupole moment Q (Stone, IAEA, INDC(NDS)-0833, 2021). A site's number counts its element's sites in the structure's order."], "caution": "Some of these results are doubtful; see the notes after them.", "structure": {"cell": {"a": 16.911, "b": 3.655, "c": 9.871, "beta": 110.08}, "sites": [["Sc", "4i", 0.0798, 0, 0.4668], ["Sc", "4i", 0.4212, 0, 0.247], ["O", "4i", 0.0471, 0, 0.649], ["Br", "4i", 0.1418, 0, 0.9657], ["Br", "4i", 0.2992, 0, 0.3686], ["Br", "4i", 0.4178, 0, 0.7452]], "relaxed_in": "r²SCAN+rVV10", "starting_structure": "a calculated one from the Alexandria database"}, "values": {"sites": {"Sc1": {"Vzz_1e21_V_per_m2": 2.38, "asymmetry": 0.34, "isotope": "45Sc", "quadrupole_coupling_size_MHz": 12.7, "highest_NQR_line_MHz": 2.69}, "Sc2": {"Vzz_1e21_V_per_m2": -6.48, "asymmetry": 0.9, "isotope": "45Sc", "quadrupole_coupling_size_MHz": 34.5, "highest_NQR_line_MHz": 6.75}, "O": {"Vzz_1e21_V_per_m2": -0.7, "asymmetry": 0.46, "isotope": "17O", "quadrupole_coupling_size_MHz": 0.431, "highest_NQR_line_MHz": 0.125}, "Br1": {"Vzz_1e21_V_per_m2": -4.67, "asymmetry": 0.68, "Vzz_axis": "at 87° to its shortest bond (to Sc)", "isotope": "79Br", "quadrupole_coupling_size_MHz": 34.9, "highest_NQR_line_MHz": 18.7}, "Br2": {"Vzz_1e21_V_per_m2": 7.47, "asymmetry": 0.06, "Vzz_axis": "at 35° to its shortest bond (to Sc)", "isotope": "79Br", "quadrupole_coupling_size_MHz": 55.8, "highest_NQR_line_MHz": 27.9}, "Br3": {"Vzz_1e21_V_per_m2": 6.55, "asymmetry": 0.04, "Vzz_axis": "at 38° to its shortest bond (to Sc)", "isotope": "79Br", "quadrupole_coupling_size_MHz": 48.9, "highest_NQR_line_MHz": 24.4}}}, "ground_state": {"method": "r²SCAN+rVV10", "program": "dft", "energy_above_hull_meV_per_atom": 6, "magnetic_order": "none"}, "notes_on_the_results": {"notes": ["By Löwdin's projections, Br1's p orbital along the axis of Vzz holds 1.87 electrons, and the two across it 1.80 each on average; Br2's p orbital along the axis of Vzz holds 1.77 electrons, and the two across it 1.82 each on average; Br3's p orbital along the axis of Vzz holds 1.75 electrons, and the two across it 1.81 each on average. These counts move charge from anions to cations, so they compare only between sites with like neighbours, and to about 0.03 electron. In our tests an imbalance of under 0.2 electron followed the gradient poorly.", "Where the asymmetry is near 1, Vzz's sign and axis say little.", "The remaining notes are on the crystal's structure and ground state.", "At its size, the gap in r²SCAN+rVV10 is typically 20 to 40% too narrow, by our tests, and can be under half the real one."]}, "run_times": {"this_property": ["r²SCAN+rVV10 single point with electric field gradients (12 atoms, 144 k-points): 12 s on 16 vCPUs (Intel Xeon).", "r²SCAN+rVV10 single point (12 atoms, 144 k-points): 14 s on 16 vCPUs (Intel Xeon).", "Together these used 6.9 vCPU-minutes."]}}